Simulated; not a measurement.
{"formula": "Co", "space_group": "P6_3/mmc", "property": "a calculation that gave no result", "of": "the elastic constants, and the bulk, shear and Young's moduli, in a hybrid", "method": {"name": "small strains in a hybrid, starting from the crystal as relaxed in PBE0", "program": "dft", "in_general": "The crystal is strained slightly along each independent direction, in the hybrid that relaxed it and its own magnetic order. Each cell's atoms are relaxed on a coarse k-mesh, and r²SCAN's change of stress on a fine one corrects for that, except in a magnetic or correlated insulator, or where a strain nearly closes r²SCAN's gap. The moduli are Hill's means at 0 K. The DFT code relaxes the crystal and each strained cell's atoms, and gives the stresses. Our own scripts combine them and fit the constants."}, "notes": ["Its times may leave out other runs that it had begun."], "structure": {"cell": {"a": 2.67, "c": 4.11}, "sites": [["Co", "2c", "1/3", "2/3", 0.25]], "relaxed_in": "PBE0", "starting_structure": "a measured one from the Crystallography Open Database"}, "notes_on_the_results": {"notes": ["The electrons did not reach self-consistency."]}, "run_times": {"this_calculation": ["r²SCAN relaxation in a fixed cell for the elastic constants, 5 runs (4 atoms, 6,561 k-points, spin-polarised): from 66 s (3 steps) to 8.8 min (4 steps) on 16 vCPUs, summing to 22 min.", "PBE0 relaxation in a fixed cell for the elastic constants, with its SCF unconverged, 3 runs (4 atoms, 576 k-points, spin-polarised): 15 s to 1.8 min each on 16 vCPUs, summing to 3.1 min.", "Together these used 6.6 vCPU-hours."]}}